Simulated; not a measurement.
{"formula": "CsRb(ClO3)2", "space_group": "C2/c", "property": "spin–orbit splittings at the band edges", "method": {"name": "r²SCAN with spin–orbit coupling", "program": "dft", "known_error": "In our tests on 11 semiconductors with no atom heavier than tellurium, r²SCAN's split-off energies were typically 5% under the measured ones (in Carrier and Wei, arXiv:cond-mat/0403409), while its gaps are usually too narrow, and its spin splittings have had only one test against measurement (Sakano et al., arXiv:1205.3005)."}, "notes": ["The bands, and so the gap, were made self-consistent with spin–orbit coupling, with no atom moved.", "The crystal has an inversion, which with time reversal keeps every level twofold, so no band's spins are split.", "Coordinates of k are in the reciprocal axes of the conventional cell.", "The remaining notes are on the crystal's structure and ground state.", "The gap in r²SCAN is typically 20 to 30% too narrow, by our tests."], "structure": {"cell": {"a": 9.434, "b": 12.001, "c": 7.869, "beta": 108.08}, "sites": [["Cs", "4e", 0, 0.1616, 0.25], ["Rb", "4e", 0, 0.5763, 0.25], ["Cl", "8f", 0.2008, 0.1211, 0.7708], ["O", "8f", 0.1377, 0.3759, 0.1223], ["O", "8f", 0.1653, 0.2296, 0.6756], ["O", "8f", 0.1848, 0.0329, 0.6326]], "relaxed_in": "r²SCAN", "starting_structure": "a calculated one from the Alexandria database"}, "values": {"r²SCAN_gap_without_the_coupling_eV": 6.08, "r²SCAN_gap_with_the_coupling_eV": 6.08, "valence_top_at": "zone-boundary point k = (0, 1, 0)", "conduction_bottom_at": "Γ", "valence_spin_splitting_meV": 0, "valence_spin_splitting_coefficient_α_eV_Å": 0, "conduction_spin_splitting_meV": 0, "conduction_spin_splitting_coefficient_α_eV_Å": 0}, "ground_state": {"method": "r²SCAN", "program": "dft", "energy_above_hull_meV_per_atom": 115, "magnetic_order": "none"}, "notes_on_the_results": {"notes": ["Without the coupling, neither edge is a threefold level that lies clear of the other bands, so no split-off energy is given."]}, "run_times": {"this_property": ["r²SCAN+SOC single point with band energies (20 atoms, 3×3×3 k-mesh, with a search for the band edges over many further k-points): 28 s on 16 vCPUs (Intel Xeon)."]}}